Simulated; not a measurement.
{"formula": "Pd3AuSn", "space_group": "Cmcm", "property": "relaxed structure and formation energy", "method": {"name": "r²SCAN", "program": "dft", "known_error": "On alloys and other crystals with few anions or none in our tests, it missed measured formation enthalpies by 0.05 eV per atom and volumes by 1.5% on average. Its competing phases and elements may have used any of our builds. Put on one zero, their energies agreed within 0.13 meV per atom in nine of ten, but about one magnetic run in fifty ended in another state."}, "notes": ["A learned potential took the relaxation's first steps, and DFT finished it. No distortion of lower symmetry was looked for, except any that an order of spins or orbitals brings, so the crystal may be unstable against one.", "The values with spin–orbit coupling rest on a further run, with no atom moved. All the others leave it out.", "The hull is built from a list of measured and predicted phases of these elements, in the same method. Most of those were relaxed by a learned potential and then loosely by DFT, which in a few left the potential's cell as it was.", "In our tests the cohesive energies of 22 transition metals missed by 0.4 eV per atom on average, and a compound carries its elements' errors in proportion.", "The states at the Fermi level are averaged over about 0.1 eV.", "A label such as Pd1 counts that element's sites, in the structure's order.", "The formation energy is relative to fcc Pd (ferromagnetic in r²SCAN, unlike the real metal; the moments lower that metal by about 10 meV per Pd atom), fcc Au and grey Sn.", "Our list of phases has no other structure of this formula, so none was compared.", "r²SCAN puts grey tin, the reference for Sn, about 0.1 eV per atom too far below white tin, the metal (against the real difference in Mehl et al., arXiv:2010.07168). So a metal's formation energy can be about 0.1 eV too high for each Sn atom, as our fit to measured intermetallics also finds, with a wide scatter. That changes its energy above the hull only where elemental Sn is a competing phase."], "values": {"formation_energy_eV_per_atom": -0.308, "energy_above_hull_meV_per_atom": 92, "cohesive_energy_eV_per_atom": 4.11, "band_gap_eV": 0.0, "states_at_fermi_level_per_eV_per_atom": 0.35, "unenhanced_sommerfeld_coefficient_mJ_per_K2_per_mol_of_atoms": 0.83, "density_g_per_cm3": 12.52, "volume_Å3_per_atom": 16.85, "magnetic_order": "none", "formation_energy_with_spin_orbit_eV_per_atom": -0.306, "band_gap_with_spin_orbit_eV": 0.0, "states_at_fermi_level_with_spin_orbit_per_eV_per_atom": 0.36, "dimensions_of_bonding": 3, "is_polar": false, "nearest_neighbours_Å": {"Pd–Au": 2.76, "Pd–Sn": 2.76, "Pd–Pd": 2.79}, "neighbours": {"Pd1": "2 Au at 2.76 Å, 2 Sn at 2.76 Å and 6 Pd (2 at 2.80, 2 at 2.83 and 2 at 2.87 Å)", "Pd2": "6 Pd at 2.79 to 2.89 Å, 3 Sn at 2.83 Å and 3 Au (2 at 2.84 and 1 at 2.88 Å) [anticuboctahedron]", "Au": "8 Pd (2 at 2.76, 4 at 2.84 and 2 at 2.88 Å) and 3 Sn (2 at 2.87 and 1 at 3.09 Å)", "Sn": "8 Pd (2 at 2.76 and 6 at 2.83 Å) and 3 Au (2 at 2.87 and 1 at 3.09 Å)"}, "lowest_mixture_of_other_formulas": [{"formula": "Pd3Sn", "space_group": "Pm-3m", "share_of_atoms": 0.8, "formation_energy_eV_per_atom": -0.5, "structure_is_from": "the Materials Project"}, {"formula": "Au", "share_of_atoms": 0.2}], "energy_above_that_mixture_meV_per_atom": 92}, "structure": {"cell": {"a": 4.569, "b": 12.863, "c": 5.733}, "sites": [["Pd", "4c", 0, 0.0018, 0.25], ["Pd", "8f", 0, 0.188, 0.5023], ["Au", "4c", 0, 0.382, 0.25], ["Sn", "4c", 0, 0.6218, 0.25]], "relaxed_in": "r²SCAN", "before_relaxation": {"source": "a calculated one from the Alexandria database", "space_group": "Cmcm", "cell": {"a": 4.616, "b": 13, "c": 5.778}, "sites": [["Pd", "4c", 0, 0.002, 0.25], ["Pd", "8f", 0, 0.1882, 0.5029], ["Au", "4c", 0, 0.3818, 0.25], ["Sn", "4c", 0, 0.621, 0.25]]}}, "notes_on_the_results": {"notes": ["No lower state came from starting with parallel spins."]}, "run_times": {"relaxation_and_ground_state": ["The learned potential PET-MAD, first guess at the structure, which DFT may not use (10 atoms): 11 s on 4 vCPUs (AMD EPYC).", "r²SCAN single point, 5 runs (10 atoms): from 6 s (200 k-points, light settings) to 15 s (540 k-points) on 4 vCPUs (AMD EPYC), summing to 55 s.", "r²SCAN relaxation (10 atoms, 216 k-points, 5 steps): 8 s on 16 vCPUs (Intel Xeon).", "r²SCAN single point with band energies (10 atoms, 270 k-points, bands at 238 k-points): 11 s on 16 vCPUs (Intel Xeon).", "r²SCAN single point with density of states (10 atoms, 135 k-points, 1,080-point k-mesh for the density of states): 11 s on 16 vCPUs (Intel Xeon).", "r²SCAN+SOC single point with density of states (10 atoms, 135 k-points, 1,080-point k-mesh for the density of states): 19 s on 16 vCPUs (AMD EPYC).", "Together these used 17 vCPU-minutes."]}}